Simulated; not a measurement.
{"material": "amorphous Ta₈₃Bi₁₇ oxide", "nominal_atomic_percent": {"Bi": 5.11, "O": 69.97, "Ta": 24.92}, "how_its_cells_were_made": "The learned potential PET-MAD-S 1.6 cooled 6 melts of about 100 atoms (starting temperature 4100 to 4500 K) at 91 to 98 K/ps, with its pressure corrected to DFT's, to 45% of their starting temperature, and then to 300 K in a few ps. VASP, in r²SCAN+rVV10 without spin, then relaxed each glass's atoms and volume at 0 K. Springs kept the hot anions from pairing. So fast a quench leaves more disorder than a real glass has, and the composition may really crystallise or unmix.", "cell": "Number 2 of 6. One cell's values scatter about the glass's.", "atoms_in_the_cell": {"Bi": 5, "O": 70, "Ta": 25}, "structure": {"method": "A learned potential's quench, last relaxed in r²SCAN+rVV10 by our DFT code.", "cubic_cell_side_angstrom": 11.415, "positions_angstrom": {"Bi": [[3.7, 9.98, 8.08], [1.94, 2.4, 3.0], [3.84, 4.76, 9.21], [9.45, 3.12, 11.38], [10.59, 6.75, 10.48]], "O": [[7.71, 3.29, 4.34], [1.32, 9.33, 8.98], [10.24, 8.85, 8.19], [6.95, 9.41, 4.27], [3.43, 2.49, 9.6], [0.76, 9.08, 3.42], [2.01, 10.13, 1.27], [7.31, 1.64, 9.19], [9.29, 8.1, 0.48], [7.82, 0.64, 4.31], [4.84, 3.17, 5.02], [8.43, 10.22, 6.48], [0.27, 4.05, 7.33], [8.13, 7.34, 8.93], [8.76, 10.07, 2.54], [5.18, 0.29, 4.65], [11.07, 5.21, 0.45], [11.09, 6.81, 6.27], [2.55, 7.93, 7.12], [6.43, 5.66, 4.65], [4.97, 9.75, 6.45], [8.75, 6.04, 4.84], [9.39, 4.45, 2.28], [0.29, 1.35, 6.68], [5.45, 6.26, 9.73], [0.72, 7.93, 11.29], [7.32, 5.0, 7.74], [5.36, 1.61, 0.06], [0.05, 2.92, 2.3], [2.56, 5.69, 10.81], [2.68, 5.33, 6.47], [4.13, 4.09, 2.16], [1.66, 0.48, 4.08], [5.33, 7.74, 4.78], [0.45, 2.45, 9.71], [7.66, 7.22, 2.76], [4.9, 0.27, 8.66], [10.17, 0.71, 8.72], [3.19, 8.84, 4.67], [8.19, 10.15, 9.53], [2.18, 1.97, 0.9], [1.6, 6.9, 4.85], [6.51, 4.76, 2.34], [10.94, 6.56, 3.17], [6.52, 8.99, 0.43], [9.22, 2.73, 6.85], [0.59, 4.35, 4.41], [5.85, 8.55, 8.99], [3.54, 8.86, 10.72], [4.91, 6.56, 7.02], [10.49, 11.18, 4.76], [2.76, 7.39, 1.93], [9.36, 8.49, 4.64], [5.63, 3.4, 8.68], [3.78, 5.77, 4.16], [7.35, 7.84, 6.66], [2.22, 11.37, 10.19], [9.3, 3.36, 9.2], [4.32, 9.83, 2.75], [2.41, 11.04, 6.71], [4.9, 6.81, 0.76], [11.18, 10.43, 10.91], [0.4, 9.31, 5.99], [6.74, 2.12, 6.53], [1.83, 4.98, 2.02], [5.87, 2.29, 2.76], [0.57, 6.63, 8.71], [9.1, 0.98, 0.01], [7.37, 3.47, 0.17], [4.59, 4.27, 11.29]], "Ta": [[0.89, 5.27, 5.97], [0.9, 11.27, 5.65], [5.22, 8.07, 10.77], [5.09, 4.53, 3.82], [8.01, 8.66, 1.6], [5.45, 1.71, 9.58], [5.76, 3.22, 1.07], [9.65, 11.2, 10.18], [6.34, 1.78, 4.68], [3.37, 5.65, 1.02], [1.99, 1.73, 10.51], [1.53, 9.55, 10.94], [6.48, 6.67, 8.13], [11.24, 7.88, 4.5], [3.53, 7.06, 5.64], [7.32, 7.45, 4.77], [8.43, 9.04, 8.0], [5.04, 9.78, 4.59], [0.7, 8.15, 7.68], [8.82, 10.5, 4.56], [8.09, 4.86, 3.52], [11.38, 4.86, 2.3], [7.63, 3.09, 7.92], [10.76, 2.49, 7.91], [2.59, 9.02, 2.7]]}}, "density": {"method": "The volume that VASP's r²SCAN+rVV10 gave after the learned potential's quench.", "known_error": "It was 4% from the measured density (root mean square) in 45 oxide glasses and dense films.", "g_per_cm3": 7.47}, "thermal_conductivity": {"method": "Calculated by the harmonic theory of Allen and Feldman, in r²SCAN+rVV10 without spin, by our plane-wave PAW DFT code. That relaxed the cell's atoms again at its volume, to 0.003 eV/Å, and found its force constants by perturbation theory, at 500 eV and Γ. They were interpolated to 4×4×4 wavevectors, with the long-ranged forces of the Born charges. A mode's diffusivity sums its couplings to the others by the heat flux, and we gave that sum's delta function a Gaussian's standard deviation of 1 meV, which is four spacings of the lower half of the modes. The modes have Bose–Einstein statistics, and the structure is frozen at every temperature. Anharmonicity, the long free paths of sound waves, any electrons' heat and a film's interfaces are left out.", "known_error": "It usually reads low, and it failed its check on films. For about 55 bulk oxide glasses at room temperature, it gave a median 0.8 of the measured value, and 0.65 to 1.1 for eight in ten. About a quarter of those were measured as diffusivities, which we multiplied by our own heat capacities. For 19 oxide and nitride films the median was 0.8 too, but that range was 0.5 to 1.6, and it predicted the changes between one laboratory's films no better than assuming none. In–Zn and In–Ga–Zn oxides read 0.45 to 0.75, and no oxide of Hf or Zr could be checked. Other temperatures are nearly unchecked, and the cold values can be much lower still, as Si₃N₄'s was at 100 K.", "at_300_k_w_per_m_k": 0.558, "along_x_y_and_z_at_300_k_w_per_m_k": [0.589, 0.523, 0.561], "by_temperature_w_per_m_k": {"100 K": 0.295, "150 K": 0.393, "200 K": 0.465, "250 K": 0.518, "300 K": 0.558, "400 K": 0.61, "500 K": 0.641, "600 K": 0.66}}, "dielectric_response": {"method": "Perturbation theory in r²SCAN+rVV10 by our DFT code, on a shifted 2×2×2 mesh, with the ions' part from the harmonic modes at Γ. One soft mode can dominate that part in a cell.", "known_error": "These weren't themselves checked against measurements. In 356 oxide cells both constants were a median 2% above those of a method in VASP, whose static constant erred by about 25% against measured oxides. That one was 1.6 to 1.8 times too high for five of nine films with much La or Zr, and only 0.4 to 0.6 of the four highest measured constants, those of Nb₂O₅, SrTa₂O₆, LaLuO₃ and a bismuth borate.", "electronic_dielectric_constant": 4.24, "static_dielectric_constant": 17.8, "mean_born_charges_e": {"Bi": 4.49, "O": -2.47, "Ta": 6.01}}, "run_times": ["r²SCAN+rVV10 relaxation, perturbation theory with a field and Allen–Feldman sums in our DFT code (100 atoms): 673 s on 16 vCPUs (AMD EPYC)."]}